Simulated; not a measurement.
{"series": "On the (111) face of a fluorite difluoride, AlCl(CH₃)₂ hands one CH₃ to a metal atom, and leaves with one of the surface's halogen atoms", "what_changes": "the compound", "about": "These values are gathered from the members' own records, and the series may have further members that aren't given here. A pair of members is compared in the methods that have both. The methods disagree on it if two put it in opposite orders, each by more than any stated margin, and it's otherwise too close to tell if one is within that margin. Signs are counted likewise. A percentage is null where the mean size is within the margin. Agreement between methods doesn't show that they're right.", "quantities": [{"quantity": "the barrier from the lowest earlier minimum on the surface to the saddle, in eV", "methods_and_checks": ["A model of a step in thermal atomic layer etching. Materials and reagents are varied systematically, so this pair needn't be a known or workable etch. A star marks what is bound to the surface. Each gas is the one written molecule, though some would condense or form dimers, as those of Al and Ga do strongly. Plane-wave PAW DFT on slabs in the DFT code, with no zero-point terms. A learned potential proposed the structures, r²SCAN+rVV10 converged them, and any other method is a single point on those. This sort missed our check against the temperatures at which chlorosilanes begin to exchange Cl for F on fluoride powders, which tests only an order. Over 14 cases, the path's highest point over the free reagent in r²SCAN+rVV10 put 16 of 22 like pairs (73%) in the measured order, where the mark was 75% and chance gives 50%. No other reagent or sort of surface was tested. Si(CH₃)₄, which doesn't react, lay above SiCl₄ on 5 of the 5 fluorides that have both values, where the mark was 5 of 6. No single step's measured barrier was found. RPBE has no dispersion term, so can put a state that dispersion binds, as it does a large adsorbed molecule, far too high. The methods' agreement is therefore also counted without it. A search with twice the effort and another seed led DFT to a highest saddle or a product over 0.1 eV lower in 8 of 28 repeated cases (by up to 1.19 eV), and to another sort of outcome in 3. On bare oxides alone, it found a lower one in 4 of 7. "], "members": [{"member": "BaF₂", "note": "F* + AlCl(CH₃)₂ → CH₃* + AlFCl(CH₃). Al goes to a bridging F of the same Ba atom. The Al–F bond is already made at the path's start, and its forming may have a barrier. In r²SCAN+rVV10 this path's own products lie 0.6 eV above the saddle. In r²SCAN+rVV10 another proposed path, which wasn't followed, has a saddle 0.7 eV lower. Its own record lists a doubt.", "r²SCAN+rVV10": 2.75, "HSE06-D3(BJ)": 2.86, "rev-vdW-DF2": 2.68, "RPBE": 2.65, "ωB97M-V": 2.73}, {"member": "CaF₂", "note": "F* + AlCl(CH₃)₂ → CH₃* + AlFCl(CH₃). Al goes to a bridging F of the same Ca atom. The path rises with no saddle."}, {"member": "SrF₂", "note": "F* + AlCl(CH₃)₂ → CH₃* + AlFCl(CH₃). Al goes to a bridging F of the same Sr atom. The Al–F bond is already made at the path's start, and its forming may have a barrier. In r²SCAN+rVV10 this path's own products lie 0.7 eV above the saddle.", "r²SCAN+rVV10": 2.48, "HSE06-D3(BJ)": 2.53, "rev-vdW-DF2": 2.42, "RPBE": 2.35, "ωB97M-V": 2.47}], "agreement": {"margin": 0.03, "all methods but RPBE": {"on_each_member's_sign": {"agree": 2, "disagree": 0}, "on_each_pair's_order": {"agree": 1, "disagree": 0}}, "all methods": {"on_each_member's_sign": {"agree": 2, "disagree": 0}, "on_each_pair's_order": {"agree": 1, "disagree": 0}}, "HSE06-D3(BJ) against r²SCAN+rVV10": {"on_each_member's_sign": {"agree": 2, "disagree": 0}, "on_each_pair's_order": {"agree": 1, "disagree": 0}, "mean_difference": 0.08, "mean_absolute_difference_as_percent_of_the_mean_size": 3.1, "mean_absolute_difference_in_changes_between_members_as_percent_of_their_mean_size": 22.2}, "rev-vdW-DF2 against r²SCAN+rVV10": {"on_each_member's_sign": {"agree": 2, "disagree": 0}, "on_each_pair's_order": {"agree": 1, "disagree": 0}, "mean_difference": -0.065, "mean_absolute_difference_as_percent_of_the_mean_size": 2.5, "mean_absolute_difference_in_changes_between_members_as_percent_of_their_mean_size": 3.7}, "ωB97M-V against r²SCAN+rVV10": {"on_each_member's_sign": {"agree": 2, "disagree": 0}, "on_each_pair's_order": {"agree": 1, "disagree": 0}, "mean_difference": -0.015, "mean_absolute_difference_as_percent_of_the_mean_size": 0.6, "mean_absolute_difference_in_changes_between_members_as_percent_of_their_mean_size": 3.7}, "RPBE against r²SCAN+rVV10": {"on_each_member's_sign": {"agree": 2, "disagree": 0}, "on_each_pair's_order": {"agree": 1, "disagree": 0}, "mean_difference": -0.115, "mean_absolute_difference_as_percent_of_the_mean_size": 4.4, "mean_absolute_difference_in_changes_between_members_as_percent_of_their_mean_size": 11.1}}}, {"quantity": "the largest rise on the whole way from the reactants to the products, any desorption included, in eV", "methods_and_checks": ["A model of a step in thermal atomic layer etching. Materials and reagents are varied systematically, so this pair needn't be a known or workable etch. A star marks what is bound to the surface. Each gas is the one written molecule, though some would condense or form dimers, as those of Al and Ga do strongly. Plane-wave PAW DFT on slabs in the DFT code, with no zero-point terms. A learned potential proposed the structures, r²SCAN+rVV10 converged them, and any other method is a single point on those. This sort missed our check against the temperatures at which chlorosilanes begin to exchange Cl for F on fluoride powders, which tests only an order. Over 14 cases, the path's highest point over the free reagent in r²SCAN+rVV10 put 16 of 22 like pairs (73%) in the measured order, where the mark was 75% and chance gives 50%. No other reagent or sort of surface was tested. Si(CH₃)₄, which doesn't react, lay above SiCl₄ on 5 of the 5 fluorides that have both values, where the mark was 5 of 6. No single step's measured barrier was found. RPBE has no dispersion term, so can put a state that dispersion binds, as it does a large adsorbed molecule, far too high. The methods' agreement is therefore also counted without it. A search with twice the effort and another seed led DFT to a highest saddle or a product over 0.1 eV lower in 8 of 28 repeated cases (by up to 1.19 eV), and to another sort of outcome in 3. On bare oxides alone, it found a lower one in 4 of 7. "], "members": [{"member": "BaF₂", "note": "F* + AlCl(CH₃)₂ → CH₃* + AlFCl(CH₃). Al goes to a bridging F of the same Ba atom. The Al–F bond is already made at the path's start, and its forming may have a barrier. In r²SCAN+rVV10 this path's own products lie 0.6 eV above the saddle. In r²SCAN+rVV10 another proposed path, which wasn't followed, has a saddle 0.7 eV lower. Its own record lists a doubt.", "r²SCAN+rVV10": 3.34, "HSE06-D3(BJ)": 3.42, "rev-vdW-DF2": 3.05, "RPBE": 2.65, "ωB97M-V": 3.27}, {"member": "CaF₂", "note": "F* + AlCl(CH₃)₂ → CH₃* + AlFCl(CH₃). Al goes to a bridging F of the same Ca atom. The path was followed only to where the leaving halogen is still bonded to the surface, so a saddle may follow, and the rise may be larger. No saddle was found on its path. Its own record lists a doubt. It counts from the gas bound at another site.", "r²SCAN+rVV10": 3.03, "HSE06-D3(BJ)": 3.1, "rev-vdW-DF2": 2.71, "RPBE": 1.92, "ωB97M-V": 2.93}, {"member": "SrF₂", "note": "F* + AlCl(CH₃)₂ → CH₃* + AlFCl(CH₃). Al goes to a bridging F of the same Sr atom. The Al–F bond is already made at the path's start, and its forming may have a barrier. In r²SCAN+rVV10 this path's own products lie 0.7 eV above the saddle.", "r²SCAN+rVV10": 3.23, "HSE06-D3(BJ)": 3.29, "rev-vdW-DF2": 2.9, "RPBE": 2.35, "ωB97M-V": 3.13}], "agreement": {"margin": 0.03, "all methods but RPBE": {"on_each_member's_sign": {"agree": 3, "disagree": 0}, "on_each_pair's_order": {"agree": 3, "disagree": 0}}, "all methods": {"on_each_member's_sign": {"agree": 3, "disagree": 0}, "on_each_pair's_order": {"agree": 3, "disagree": 0}}, "HSE06-D3(BJ) against r²SCAN+rVV10": {"on_each_member's_sign": {"agree": 3, "disagree": 0}, "on_each_pair's_order": {"agree": 3, "disagree": 0}, "mean_difference": 0.07, "mean_absolute_difference_as_percent_of_the_mean_size": 2.2, "mean_absolute_difference_in_changes_between_members_as_percent_of_their_mean_size": 6.5}, "rev-vdW-DF2 against r²SCAN+rVV10": {"on_each_member's_sign": {"agree": 3, "disagree": 0}, "on_each_pair's_order": {"agree": 3, "disagree": 0}, "mean_difference": -0.313, "mean_absolute_difference_as_percent_of_the_mean_size": 9.8, "mean_absolute_difference_in_changes_between_members_as_percent_of_their_mean_size": 12.9}, "ωB97M-V against r²SCAN+rVV10": {"on_each_member's_sign": {"agree": 3, "disagree": 0}, "on_each_pair's_order": {"agree": 3, "disagree": 0}, "mean_difference": -0.09, "mean_absolute_difference_as_percent_of_the_mean_size": 2.8, "mean_absolute_difference_in_changes_between_members_as_percent_of_their_mean_size": 9.7}, "RPBE against r²SCAN+rVV10": {"on_each_member's_sign": {"agree": 3, "disagree": 0}, "on_each_pair's_order": {"agree": 3, "disagree": 0}, "mean_difference": -0.893, "mean_absolute_difference_as_percent_of_the_mean_size": 27.9, "mean_absolute_difference_in_changes_between_members_as_percent_of_their_mean_size": 135.5}}}, {"quantity": "the saddle's energy from the gas, in eV", "methods_and_checks": ["A model of a step in thermal atomic layer etching. Materials and reagents are varied systematically, so this pair needn't be a known or workable etch. A star marks what is bound to the surface. Each gas is the one written molecule, though some would condense or form dimers, as those of Al and Ga do strongly. Plane-wave PAW DFT on slabs in the DFT code, with no zero-point terms. A learned potential proposed the structures, r²SCAN+rVV10 converged them, and any other method is a single point on those. This sort missed our check against the temperatures at which chlorosilanes begin to exchange Cl for F on fluoride powders, which tests only an order. Over 14 cases, the path's highest point over the free reagent in r²SCAN+rVV10 put 16 of 22 like pairs (73%) in the measured order, where the mark was 75% and chance gives 50%. No other reagent or sort of surface was tested. Si(CH₃)₄, which doesn't react, lay above SiCl₄ on 5 of the 5 fluorides that have both values, where the mark was 5 of 6. No single step's measured barrier was found. RPBE has no dispersion term, so can put a state that dispersion binds, as it does a large adsorbed molecule, far too high. The methods' agreement is therefore also counted without it. A search with twice the effort and another seed led DFT to a highest saddle or a product over 0.1 eV lower in 8 of 28 repeated cases (by up to 1.19 eV), and to another sort of outcome in 3. On bare oxides alone, it found a lower one in 4 of 7. "], "members": [{"member": "BaF₂", "note": "F* + AlCl(CH₃)₂ → CH₃* + AlFCl(CH₃). Al goes to a bridging F of the same Ba atom. The Al–F bond is already made at the path's start, and its forming may have a barrier. In r²SCAN+rVV10 this path's own products lie 0.6 eV above the saddle. In r²SCAN+rVV10 another proposed path, which wasn't followed, has a saddle 0.7 eV lower. Its own record lists a doubt.", "r²SCAN+rVV10": 0.58, "HSE06-D3(BJ)": 0.59, "rev-vdW-DF2": 0.83, "RPBE": 1.62, "ωB97M-V": 0.61}, {"member": "CaF₂", "note": "F* + AlCl(CH₃)₂ → CH₃* + AlFCl(CH₃). Al goes to a bridging F of the same Ca atom. The path rises with no saddle."}, {"member": "SrF₂", "note": "F* + AlCl(CH₃)₂ → CH₃* + AlFCl(CH₃). Al goes to a bridging F of the same Sr atom. The Al–F bond is already made at the path's start, and its forming may have a barrier. In r²SCAN+rVV10 this path's own products lie 0.7 eV above the saddle.", "r²SCAN+rVV10": 0.45, "HSE06-D3(BJ)": 0.42, "rev-vdW-DF2": 0.73, "RPBE": 1.56, "ωB97M-V": 0.53}], "agreement": {"margin": 0.03, "all methods but RPBE": {"on_each_member's_sign": {"agree": 2, "disagree": 0}, "on_each_pair's_order": {"agree": 1, "disagree": 0}}, "all methods": {"on_each_member's_sign": {"agree": 2, "disagree": 0}, "on_each_pair's_order": {"agree": 1, "disagree": 0}}, "HSE06-D3(BJ) against r²SCAN+rVV10": {"on_each_member's_sign": {"agree": 2, "disagree": 0}, "on_each_pair's_order": {"agree": 1, "disagree": 0}, "mean_difference": -0.01, "mean_absolute_difference_as_percent_of_the_mean_size": 3.9, "mean_absolute_difference_in_changes_between_members_as_percent_of_their_mean_size": 30.8}, "rev-vdW-DF2 against r²SCAN+rVV10": {"on_each_member's_sign": {"agree": 2, "disagree": 0}, "on_each_pair's_order": {"agree": 1, "disagree": 0}, "mean_difference": 0.265, "mean_absolute_difference_as_percent_of_the_mean_size": 51.5, "mean_absolute_difference_in_changes_between_members_as_percent_of_their_mean_size": 23.1}, "ωB97M-V against r²SCAN+rVV10": {"on_each_member's_sign": {"agree": 2, "disagree": 0}, "on_each_pair's_order": {"agree": 1, "disagree": 0}, "mean_difference": 0.055, "mean_absolute_difference_as_percent_of_the_mean_size": 10.7, "mean_absolute_difference_in_changes_between_members_as_percent_of_their_mean_size": 38.5}, "RPBE against r²SCAN+rVV10": {"on_each_member's_sign": {"agree": 2, "disagree": 0}, "on_each_pair's_order": {"agree": 1, "disagree": 0}, "mean_difference": 1.08, "mean_absolute_difference_as_percent_of_the_mean_size": 208.7, "mean_absolute_difference_in_changes_between_members_as_percent_of_their_mean_size": 53.8}}}, {"quantity": "the adsorption energy, in eV", "methods_and_checks": ["A model of a step in thermal atomic layer etching. Materials and reagents are varied systematically, so this pair needn't be a known or workable etch. A star marks what is bound to the surface. Each gas is the one written molecule, though some would condense or form dimers, as those of Al and Ga do strongly. Plane-wave PAW DFT on slabs in the DFT code, with no zero-point terms. A learned potential proposed the structures, r²SCAN+rVV10 converged them, and any other method is a single point on those. This sort missed our check against the temperatures at which chlorosilanes begin to exchange Cl for F on fluoride powders, which tests only an order. Over 14 cases, the path's highest point over the free reagent in r²SCAN+rVV10 put 16 of 22 like pairs (73%) in the measured order, where the mark was 75% and chance gives 50%. No other reagent or sort of surface was tested. Si(CH₃)₄, which doesn't react, lay above SiCl₄ on 5 of the 5 fluorides that have both values, where the mark was 5 of 6. No single step's measured barrier was found. RPBE has no dispersion term, so can put a state that dispersion binds, as it does a large adsorbed molecule, far too high. The methods' agreement is therefore also counted without it. A search with twice the effort and another seed led DFT to a highest saddle or a product over 0.1 eV lower in 8 of 28 repeated cases (by up to 1.19 eV), and to another sort of outcome in 3. On bare oxides alone, it found a lower one in 4 of 7. "], "members": [{"member": "BaF₂", "note": "F* + AlCl(CH₃)₂ → CH₃* + AlFCl(CH₃). The gas is bound as an adduct, by its Al to the surface's F. Its own record lists a doubt.", "r²SCAN+rVV10": -2.17, "HSE06-D3(BJ)": -2.26, "rev-vdW-DF2": -1.86, "RPBE": -1.04, "ωB97M-V": -2.12}, {"member": "CaF₂", "note": "F* + AlCl(CH₃)₂ → CH₃* + AlFCl(CH₃). The gas is bound as an adduct, by its Al to the surface's F. Its own record lists a doubt.", "r²SCAN+rVV10": -1.84, "HSE06-D3(BJ)": -1.92, "rev-vdW-DF2": -1.5, "RPBE": -0.61, "ωB97M-V": -1.74}, {"member": "SrF₂", "note": "F* + AlCl(CH₃)₂ → CH₃* + AlFCl(CH₃). The gas is bound as an adduct, by its Al to the surface's F.", "r²SCAN+rVV10": -2.03, "HSE06-D3(BJ)": -2.11, "rev-vdW-DF2": -1.69, "RPBE": -0.79, "ωB97M-V": -1.95}], "agreement": {"margin": 0.03, "all methods but RPBE": {"on_each_member's_sign": {"agree": 3, "disagree": 0}, "on_each_pair's_order": {"agree": 3, "disagree": 0}}, "all methods": {"on_each_member's_sign": {"agree": 3, "disagree": 0}, "on_each_pair's_order": {"agree": 3, "disagree": 0}}, "HSE06-D3(BJ) against r²SCAN+rVV10": {"on_each_member's_sign": {"agree": 3, "disagree": 0}, "on_each_pair's_order": {"agree": 3, "disagree": 0}, "mean_difference": -0.0833, "mean_absolute_difference_as_percent_of_the_mean_size": 4.1, "mean_absolute_difference_in_changes_between_members_as_percent_of_their_mean_size": 3.0}, "rev-vdW-DF2 against r²SCAN+rVV10": {"on_each_member's_sign": {"agree": 3, "disagree": 0}, "on_each_pair's_order": {"agree": 3, "disagree": 0}, "mean_difference": 0.33, "mean_absolute_difference_as_percent_of_the_mean_size": 16.4, "mean_absolute_difference_in_changes_between_members_as_percent_of_their_mean_size": 9.1}, "ωB97M-V against r²SCAN+rVV10": {"on_each_member's_sign": {"agree": 3, "disagree": 0}, "on_each_pair's_order": {"agree": 3, "disagree": 0}, "mean_difference": 0.0767, "mean_absolute_difference_as_percent_of_the_mean_size": 3.8, "mean_absolute_difference_in_changes_between_members_as_percent_of_their_mean_size": 15.2}, "RPBE against r²SCAN+rVV10": {"on_each_member's_sign": {"agree": 3, "disagree": 0}, "on_each_pair's_order": {"agree": 3, "disagree": 0}, "mean_difference": 1.2, "mean_absolute_difference_as_percent_of_the_mean_size": 59.6, "mean_absolute_difference_in_changes_between_members_as_percent_of_their_mean_size": 33.3}}}, {"quantity": "the reaction energy, in eV", "methods_and_checks": ["A model of a step in thermal atomic layer etching. Materials and reagents are varied systematically, so this pair needn't be a known or workable etch. A star marks what is bound to the surface. Each gas is the one written molecule, though some would condense or form dimers, as those of Al and Ga do strongly. Plane-wave PAW DFT on slabs in the DFT code, with no zero-point terms. A learned potential proposed the structures, r²SCAN+rVV10 converged them, and any other method is a single point on those. This sort missed our check against the temperatures at which chlorosilanes begin to exchange Cl for F on fluoride powders, which tests only an order. Over 14 cases, the path's highest point over the free reagent in r²SCAN+rVV10 put 16 of 22 like pairs (73%) in the measured order, where the mark was 75% and chance gives 50%. No other reagent or sort of surface was tested. Si(CH₃)₄, which doesn't react, lay above SiCl₄ on 5 of the 5 fluorides that have both values, where the mark was 5 of 6. No single step's measured barrier was found. RPBE has no dispersion term, so can put a state that dispersion binds, as it does a large adsorbed molecule, far too high. The methods' agreement is therefore also counted without it. A search with twice the effort and another seed led DFT to a highest saddle or a product over 0.1 eV lower in 8 of 28 repeated cases (by up to 1.19 eV), and to another sort of outcome in 3. On bare oxides alone, it found a lower one in 4 of 7. "], "members": [{"member": "BaF₂", "note": "F* + AlCl(CH₃)₂ → CH₃* + AlFCl(CH₃). Its own record lists a doubt.", "r²SCAN+rVV10": 1.17, "HSE06-D3(BJ)": 1.15, "rev-vdW-DF2": 1.19, "RPBE": 1.31, "ωB97M-V": 1.15}, {"member": "CaF₂", "note": "F* + AlCl(CH₃)₂ → CH₃* + AlFCl(CH₃). Its own record lists a doubt.", "r²SCAN+rVV10": 1.2, "HSE06-D3(BJ)": 1.18, "rev-vdW-DF2": 1.21, "RPBE": 1.32, "ωB97M-V": 1.19}, {"member": "SrF₂", "note": "F* + AlCl(CH₃)₂ → CH₃* + AlFCl(CH₃).", "r²SCAN+rVV10": 1.19, "HSE06-D3(BJ)": 1.18, "rev-vdW-DF2": 1.22, "RPBE": 1.33, "ωB97M-V": 1.18}], "agreement": {"margin": 0.03, "all methods but RPBE": {"on_each_member's_sign": {"agree": 3, "disagree": 0}, "on_each_pair's_order": {"agree": 0, "disagree": 0, "too_close_to_tell": 3}}, "all methods": {"on_each_member's_sign": {"agree": 3, "disagree": 0}, "on_each_pair's_order": {"agree": 0, "disagree": 0, "too_close_to_tell": 3}}, "HSE06-D3(BJ) against r²SCAN+rVV10": {"on_each_member's_sign": {"agree": 3, "disagree": 0}, "on_each_pair's_order": {"agree": 0, "disagree": 0, "too_close_to_tell": 3}, "mean_difference": -0.0167, "mean_absolute_difference_as_percent_of_the_mean_size": 1.4, "mean_absolute_difference_in_changes_between_members_as_percent_of_their_mean_size": null}, "rev-vdW-DF2 against r²SCAN+rVV10": {"on_each_member's_sign": {"agree": 3, "disagree": 0}, "on_each_pair's_order": {"agree": 0, "disagree": 0, "too_close_to_tell": 3}, "mean_difference": 0.02, "mean_absolute_difference_as_percent_of_the_mean_size": 1.7, "mean_absolute_difference_in_changes_between_members_as_percent_of_their_mean_size": null}, "ωB97M-V against r²SCAN+rVV10": {"on_each_member's_sign": {"agree": 3, "disagree": 0}, "on_each_pair's_order": {"agree": 0, "disagree": 0, "too_close_to_tell": 3}, "mean_difference": -0.0133, "mean_absolute_difference_as_percent_of_the_mean_size": 1.1, "mean_absolute_difference_in_changes_between_members_as_percent_of_their_mean_size": null}, "RPBE against r²SCAN+rVV10": {"on_each_member's_sign": {"agree": 3, "disagree": 0}, "on_each_pair's_order": {"agree": 0, "disagree": 0, "too_close_to_tell": 3}, "mean_difference": 0.133, "mean_absolute_difference_as_percent_of_the_mean_size": 11.2, "mean_absolute_difference_in_changes_between_members_as_percent_of_their_mean_size": null}}}]}